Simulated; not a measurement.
{"formula": "Hg2ZnTe3", "space_group": "Cc", "property": "point defect", "of": {"defect": "Zn vacancy"}, "method": {"name": "HSE06 supercell at one k-point, with the atoms held where r²SCAN+rVV10 left them after a search in PBEsol, and corrected for its size", "program": "VASP 6.6.1, with our DFT code for the band gap and the permittivities, and pydefect 0.10.1 for the correction", "known_error": "This sort of defect wasn't checked systematically, but donors' levels deeper than 0.1 eV were 0.3 eV from measured ones on average, and anion vacancies' 0.5 eV."}, "notes": ["Only the nearest neighbours are listed, so longer bonds may be left out.", "The remaining notes are on the crystal's structure and ground state.", "With spin–orbit coupling a gap in r²SCAN+rVV10 is usually too narrow, so it needn't be nearer the real one than the gap without."], "caution": "Some of these results are doubtful; see the notes after them.", "structure": {"cell": {"a": 7.79, "b": 13.539, "c": 7.785, "beta": 109.25}, "sites": [["Hg", "4a", 0, 0.0847, 0], ["Hg", "4a", 0.0037, 0.2551, 0.4996], ["Zn", "4a", 0.0009, 0.42, 0.9984], ["Te", "4a", 0.1163, 0.4261, 0.3588], ["Te", "4a", 0.1212, 0.2603, 0.8824], ["Te", "4a", 0.1428, 0.0846, 0.3833]], "relaxed_in": "r²SCAN+rVV10", "starting_structure": "a calculated one from the Alexandria database"}, "values": {"host_band_gap_eV": 0.66, "stable_charges": [2, -2], "further_charges_may_be_stable": true, "transition_levels": [{"charges": "+2/-2", "above_valence_band_eV": 0.1, "below_conduction_band_eV": 0.56}]}, "ground_state": {"method": "r²SCAN+rVV10", "program": "our DFT code", "energy_above_hull_meV_per_atom": 5, "magnetic_order": "none"}, "notes_on_the_results": {"notes": ["Charges from +2 to −2 were calculated, in a supercell of 48 atoms whose images lie 11.9 Å apart. There, at one mean-value k-point, away from Γ, VASP relaxed 21 defect structures with PBEsol, and then, with r²SCAN+rVV10, the best at each charge that the defect held. A relaxation stops, often at its first step in the second functional, once it is predicted to gain under 4 meV more in the first or 8 meV in the second, and that gain is counted. One that runs out of steps may have up to 50 meV left. The size correction (after Kumagai and Oba) uses a static permittivity of 16.3 to 16.6 by axis, from our DFT code's perturbation theory with r²SCAN. That functional gives this crystal a direct gap of only 0.23 eV, so the permittivity is a rough one, from a coarse k-mesh that avoids the points of high symmetry.", "VASP then ran HSE06 on three of the defect's structures and on the perfect cell, with the atoms held. Those are the states that were stable in r²SCAN or might become so, and the hybrid hasn't tested any other charge. The valence-band top is the perfect cell's highest level, moved by r²SCAN's step from its k-point to the true top, and the gap of 0.7 eV is HSE06's by our DFT code. Spin–orbit coupling is left out, and may narrow that gap by up to a few tenths of an eV.", "As the Fermi level rises through the gap, the defect's charge goes from +2 to −2. (+2/−2) lies 0.10 eV above the valence-band top and 0.56 eV below the conduction-band bottom. It takes more than one electron at once (negative U), and there the charge +1 lies at most 0.30 eV higher (as −2 with free holes), 0 lies 0.13 eV higher by a hydrogen-like estimate and −1 lies 0.04 eV higher by a hydrogen-like estimate.", "Counting from the valence-band top, the study from r²SCAN+rVV10's energies, in the same gap, has (0/−1) shallow, about 0.014 eV from the valence-band top by a hydrogen-like model; (−1/−2) shallow, about 0.058 eV from the valence-band top by a hydrogen-like model.", "At a charge of −2, its 4 nearest Te (at first 2.64 Å away) move about 0.25 Å inwards. At a charge of +2, one Te atom nearby moves 1.9 Å towards the site, and then has 2 Te at 2.80 Å.", "In HSE06 some of the charge is in a band at a charge of −1, so that state is left out.", "At a charge of 0 or above, the vacancy's holes can bond the anions around it in many ways. So further starting structures brought those anions together, or moved one towards the empty site. The most promising new structures, if any, were also relaxed in r²SCAN+rVV10, and count where it finds them clearly lower. A still lower one isn't ruled out. That near the valence-band top, and at so high a charge, (+2/−2) may not lie in the gap at all, given the error of the correction for the cell's size.", "These further numbers aren't settled. A state at a charge of −1 isn't counted, since some of the charge is in a band. If it is counted, then by HSE06's own states, at +2, −1 and −2, (+2/−1) lies 0.04 eV above the valence-band top, and (−1/−2) lies 0.28 eV above the valence-band top. The energy of so spread a hole depends on the cell. At its one k-point, the perfect crystal's highest filled level lies 0.12 eV below the valence-band top, and the hole gains up to 0.08 eV by exchange with itself.", "A charge of 0 or −1 came out stable in r²SCAN, and here its energy is only an estimate, so the level that skips it may be false.", "The remaining notes are on the crystal's structure and ground state.", "In r²SCAN+rVV10, a gap as narrow as this crystal's is often half the real one, or less."]}, "run_times": {"this_property": ["Our DFT code, r²SCAN single point, 2 runs (12 atoms): 32 s (3×3×3 k-mesh) and 72 s (108 k-points) on 4 vCPUs (Intel Xeon).", "Our DFT code, r²SCAN single point with band energies, 4 runs (12 atoms): from 21 s (60 k-points, bands at 4 k-points) to 75 s (4×4×4 k-mesh, bands at 94 k-points) on 4 vCPUs, summing to 2.6 min.", "Our DFT code, HSE06 single point (12 atoms, 36 k-points): 1.7 min on 16 vCPUs (AMD EPYC).", "Our DFT code, HSE06 single point with band energies (12 atoms, 36 k-points, bands at 5 k-points): 4.6 min on 16 vCPUs (Intel Xeon).", "Our DFT code, r²SCAN DFPT permittivity and Born charges with their ground state (12 atoms, 3×3×3 k-mesh): 14 min on 4 vCPUs (AMD EPYC 9R45).", "Our DFT code, r²SCAN DFPT Γ-point phonons with their ground state (12 atoms, 3×3×3 k-mesh): 3.7 min on one H100 GPU.", "pydefect, finite-size charge corrections, 13 runs: 2 to 3 s each on 4 vCPUs, summing to 29 s.", "Its runs, timed or not, include those on the perfect crystal, and the semilocal search for the defect's structures."]}}